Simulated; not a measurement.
{"case": "O as an interstitial at the interface of Si₀.₅Ge₀.₅ on Ge(001)", "method": "The results below are calculated by density functional theory, and not measured. Each follows the name of its functional. The learned potential PET-MAD relaxed 199 starting structures. From its lowest, the roomiest holes and displacements of the best, r²SCAN in our DFT code (PAW, 500 eV, Gaussian smearing of 0.1 eV) relaxed 30 to 0.02 eV/Å on a shifted 3×3 k-mesh, and gave the listed sites' values on 7×7. The cell keeps the clean superlattice's size. HSE06, also in our DFT code, ran on the whole cell at r²SCAN's structures. Its value is its difference from r²SCAN on 3×3, added to r²SCAN's. Taking that on 2×2 instead moves the energies and shifts that are given by up to 0.01 eV. Band edges are the bulk crystal's in the same functional, placed in the cell by the potential at its atoms. For the lower density, only each region's lowest site, and any undistorted rival of a distorted one, were relaxed again by r²SCAN in a wider cell, with spin where they had it and values on 4×4. The meshes leave a change of under about 0.03 eV between the densities unresolved. A site has spin only where a moment is given. Nothing has spin–orbit coupling.", "check_against_measurements": "Eight partition energies, of B, P and As between Si or Ge and SiGe and of Be and Zn at junctions on GaAs and InP, were compared with values worked out from measured concentrations, after scaling to the measured alloy where that differed. r²SCAN had the preferred side right in all eight and missed them by 0.05 eV (root mean square), and HSE06 by 0.07 eV, against 0.12 eV for guessing no preference. Arsenic was tested only against Ge, and the values on Si are means over two ordered alloys, of which that with 25% Ge gave P no preference. No measurement tested the segregation energies to the interface itself, the shifts, the offsets, any interstitial, any other dopant or host, or any other sort of junction.", "numerical_checks": "In 13 cases at such junctions, r²SCAN single points in VASP came within 0.02 eV of our DFT code's for one segregation energy each and any shift, and a finer k-mesh moved those by up to 0.02 eV. A longer search found no lower site for that energy. In eight more, with Li, Na, Cu, Br, Tl, Pb, Sc and Cd, r²SCAN in VASP came within 0.03 eV.", "limits": "This is one ordered interface at 0 K, with one dopant atom in each cell. It has no steps, dislocations, vacancies, clusters or second phases, which can dominate a real sample, and nothing tests whether so much of the dopant would dissolve.", "interface": "Calculated figures here are r²SCAN's, unless another method is named. The cell is a coherent (001) superlattice of 28 Å of Ge and 27 Å of Si₀.₅Ge₀.₅, in the diamond structure, at r²SCAN's lattice constant of Ge (a = 5.676 Å). The Si₀.₅Ge₀.₅ is stretched by 2.3% in the plane. The Si₀.₅Ge₀.₅ is an ordered stand-in for the random alloy, in which every atom has two Ge and two Si neighbours. In r²SCAN the clean cell has a gap of only 0.28 eV on a k-mesh through Γ, so a small shift of the bands can move charge between the layers. The atoms and the period were relaxed in r²SCAN from the ideal lattice's sites. No intermixed or stepped interface was tried, and there are no dislocations.", "definitions": "The segregation energy is that of the cell with O on the lowest site found at the interface, less that with it on the lowest found in one side's interior, both as an interstitial. It is negative where the dopant prefers the interface, which reaches from about 2.8 Å under the boundary to 2.7 Å over it. The boundary is the height at which Ge, below, meets Si₀.₅Ge₀.₅. The energies in sites count from that lowest site at the interface. Every cell is neutral and has one dopant, so in an interior too the dopants form a sheet. Its carriers can pass to the other side, 1 to 2 nm away, so that reference isn't a bulk crystal's at a set Fermi level. The shift is the rise that the dopant gives to the bands of Si₀.₅Ge₀.₅ against those of Ge, from the electrostatic potential at each side's deep atoms, followed along its slope to the boundary. Only one of the cell's two interfaces is doped. An offset is the edge of Si₀.₅Ge₀.₅ less that of Ge. O was also tried in place of Ge or Si, with DFT only where the potential put that near the lowest. Sites that replace different atoms are compared at the chemical potentials that the crystals Ge and SiGe set.", "warnings": ["The alloy is one ordered arrangement. In r²SCAN two such alloys on Si departed from a steady trend with Ge by about 0.1 eV in the conduction offset and 0.06 eV in donors' energies, so smaller values needn't have a random alloy's sign."], "dopant_density_in_1e14_per_cm2": 1.55, "segregation_energy_eV": {"from the interior of Ge": {"r2SCAN": -1.78, "HSE06": -1.8}, "from the interior of Si₀.₅Ge₀.₅": {"r2SCAN": 0.0, "HSE06": 0.01}}, "band_offset_shift_eV": {"r2SCAN": 0.05, "HSE06": 0.05}, "lowest_site_at_the_interface": {"relaxed_in": "r2SCAN", "place": "the interface", "sort": "as an interstitial", "height_over_the_boundary_A": 1.7, "neighbours": "2 Si at 1.62 Å"}, "partition_energy_eV": {"inside Si₀.₅Ge₀.₅ less inside Ge": {"r2SCAN": -1.78, "HSE06": -1.8}}, "band_offsets_eV": {"r2SCAN": {"clean": {"valence": -0.09, "conduction": -0.13}, "doped": {"valence": -0.04, "conduction": -0.08}}, "HSE06": {"clean": {"valence": -0.11, "conduction": -0.23}, "doped": {"valence": -0.06, "conduction": -0.18}}}, "at_a_lower_density_in_r2SCAN": {"dopant_density_in_1e14_per_cm2": 0.78, "segregation_energy_eV": {"from the interior of Ge": -1.85, "from the interior of Si₀.₅Ge₀.₅": 0.01}, "band_offset_shift_eV": 0.01, "neighbours_at_the_interface": "2 Si at 1.62 Å"}, "sites": [{"relaxed_in": "r2SCAN", "place": "the interior of Ge", "sort": "as an interstitial", "height_over_the_boundary_A": -14.8, "neighbours": "2 Ge at 1.77 to 1.78 Å", "counts_as_the_interface": false, "energy_eV": {"r2SCAN": 1.78, "HSE06": 1.8}}, {"relaxed_in": "r2SCAN", "place": "the interior of Ge", "sort": "as an interstitial", "height_over_the_boundary_A": -13.5, "neighbours": "2 Ge at 1.77 to 1.78 Å", "counts_as_the_interface": false, "energy_eV": {"r2SCAN": 1.78}}, {"relaxed_in": "r2SCAN", "place": "the interface", "sort": "as an interstitial", "height_over_the_boundary_A": 0.5, "neighbours": "1 Si at 1.61 Å and 1 Ge at 1.79 Å", "counts_as_the_interface": true, "energy_eV": {"r2SCAN": 0.83}, "band_offset_shift_eV": {"r2SCAN": 0.13}}, {"relaxed_in": "r2SCAN", "place": "the interface", "sort": "as an interstitial", "height_over_the_boundary_A": 0.9, "neighbours": "1 Si at 1.61 Å and 1 Ge at 1.79 Å", "counts_as_the_interface": true, "energy_eV": {"r2SCAN": 0.85}, "band_offset_shift_eV": {"r2SCAN": -0.11}}, {"relaxed_in": "r2SCAN", "place": "the interface", "sort": "as an interstitial", "height_over_the_boundary_A": 1.7, "neighbours": "2 Si at 1.62 Å", "counts_as_the_interface": true, "energy_eV": {"r2SCAN": 0.0, "HSE06": 0.0}, "band_offset_shift_eV": {"r2SCAN": 0.05, "HSE06": 0.05}}, {"relaxed_in": "r2SCAN", "place": "the interface", "sort": "as an interstitial", "height_over_the_boundary_A": 3.0, "neighbours": "2 Si at 1.62 Å", "counts_as_the_interface": true, "energy_eV": {"r2SCAN": 0.02, "HSE06": 0.02}, "band_offset_shift_eV": {"r2SCAN": 0.05, "HSE06": 0.06}}, {"relaxed_in": "r2SCAN", "place": "the interior of Si₀.₅Ge₀.₅", "sort": "as an interstitial", "height_over_the_boundary_A": 13.4, "neighbours": "2 Si at 1.62 Å", "counts_as_the_interface": false, "energy_eV": {"r2SCAN": 0.0}}, {"relaxed_in": "r2SCAN", "place": "the interior of Si₀.₅Ge₀.₅", "sort": "as an interstitial", "height_over_the_boundary_A": 13.9, "neighbours": "2 Si at 1.62 Å", "counts_as_the_interface": false, "energy_eV": {"r2SCAN": 0.0, "HSE06": -0.01}}], "change_in_an_electrons_potential_energy": {"about": "In r²SCAN, with the dopant on that lowest site: the median over the other atoms in slices of 4 Å, against the deep atoms of Ge.", "height_over_the_boundary_A": [-26, -22, -18, -13, -10, -6, -2, 2, 6, 10, 14, 18, 23, 26], "eV": [0.01, 0.0, 0.0, 0.0, 0.0, -0.01, -0.01, -0.01, 0.02, 0.02, 0.02, 0.02, 0.01, 0.01]}, "structures": {"about": "Cartesian positions in Å, both relaxed in r²SCAN. The doped one has the lowest site at the interface, and began from PET-MAD's relaxed structure. Atoms count from 1.", "cell": [[8.0271, 0.0, 0.0], [0.0, 8.0271, 0.0], [0.0, 0.0, 55.6562]], "boundary_z": 28.35, "clean": ["Ge 0.008 -0.032 0.708", "Ge 4.022 3.981 0.708", "Ge 4.005 0.029 0.694", "Ge -0.008 4.042 0.694", "Ge 2.010 0.008 2.128", "Ge 6.024 4.022 2.128", "Ge 6.017 -0.009 2.113", "Ge 2.004 4.005 2.113", "Ge 1.998 2.010 3.546", "Ge 6.011 6.024 3.546", "Ge 2.015 6.017 3.530", "Ge 6.029 2.003 3.531", "Ge 4.017 2.008 4.949", "Ge 0.003 6.022 4.949", "Ge 4.010 6.019 4.964", "Ge -0.004 2.006 4.964", "Ge 0.001 -0.003 6.376", "Ge 4.015 4.010 6.376", "Ge 4.012 0.004 6.374", "Ge -0.001 4.017 6.374", "Ge 2.007 0.002 7.794", "Ge 6.021 4.015 7.794", "Ge 6.020 -0.001 7.792", "Ge 2.006 4.013 7.792", "Ge 2.006 2.008 9.213", "Ge 6.019 6.021 9.213", "Ge 2.008 6.020 9.210", "Ge 6.022 2.007 9.210", "Ge 4.015 2.008 10.629", "Ge 0.001 6.021 10.629", "Ge 4.013 6.021 10.631", "Ge 0.000 2.008 10.631", "Ge 0.000 0.001 12.048", "Ge 4.014 4.014 12.048", "Ge 4.014 0.002 12.049", "Ge 0.001 4.015 12.049", "Ge 2.007 0.002 13.467", "Ge 6.021 4.015 13.467", "Ge 6.021 0.001 13.467", "Ge 2.008 4.015 13.467", "Ge 2.007 2.008 14.886", "Ge 6.021 6.022 14.885", "Ge 2.008 6.022 14.885", "Ge 6.021 2.008 14.885", "Ge 4.014 2.008 16.304", "Ge 0.001 6.021 16.304", "Ge 4.014 6.022 16.304", "Ge 0.001 2.009 16.304", "Ge 0.000 0.002 17.721", "Ge 4.014 4.016 17.721", "Ge 4.015 0.002 17.723", "Ge 0.001 4.015 17.724", "Ge 2.006 0.002 19.140", "Ge 6.019 4.015 19.140", "Ge 6.023 0.002 19.142", "Ge 2.009 4.016 19.142", "Ge 2.008 2.008 20.558", "Ge 6.022 6.021 20.558", "Ge 2.007 6.023 20.560", "Ge 6.021 2.010 20.560", "Ge 4.013 2.005 21.979", "Ge 0.000 6.018 21.978", "Ge 4.016 6.025 21.976", "Ge 0.002 2.012 21.976", "Ge -0.003 0.003 23.388", "Ge 4.011 4.016 23.388", "Ge 4.018 0.000 23.404", "Ge 0.004 4.013 23.403", "Ge 1.999 -0.002 24.807", "Ge 6.013 4.011 24.807", "Ge 6.030 0.005 24.822", "Ge 2.016 4.018 24.821", "Ge 2.011 2.000 26.224", "Ge 6.025 6.013 26.224", "Ge 2.005 6.030 26.239", "Ge 6.018 2.016 26.239", "Ge 4.007 1.978 27.658", "Ge -0.007 5.991 27.659", "Ge 4.023 6.053 27.644", "Ge 0.010 2.039 27.644", "Ge -0.031 0.010 29.034", "Ge 3.982 4.023 29.034", "Si 4.040 -0.006 29.048", "Si 0.026 4.007 29.048", "Ge 2.024 -0.031 30.397", "Ge 6.037 3.982 30.397", "Si 6.000 0.026 30.411", "Si 1.986 4.040 30.411", "Ge 2.036 2.024 31.762", "Ge 6.049 6.037 31.763", "Si 1.978 6.001 31.776", "Si 5.992 1.987 31.776", "Si 4.031 1.984 33.140", "Si 0.017 5.998 33.140", "Ge 3.994 6.042 33.127", "Ge -0.020 2.029 33.127", "Ge -0.025 -0.020 34.498", "Ge 3.989 3.993 34.498", "Si 4.034 0.017 34.499", "Si 0.020 4.031 34.499", "Ge 2.027 -0.025 35.862", "Ge 6.040 3.989 35.862", "Si 5.998 0.020 35.864", "Si 1.985 4.033 35.864", "Ge 2.028 2.027 37.227", "Ge 6.042 6.040 37.227", "Si 1.984 5.998 37.229", "Si 5.997 1.986 37.229", "Si 4.032 1.985 38.594", "Si 0.019 5.999 38.593", "Ge 3.991 6.041 38.592", "Ge -0.023 2.028 38.591", "Ge -0.024 -0.022 39.957", "Ge 3.990 3.991 39.958", "Si 4.032 0.019 39.957", "Si 0.019 4.033 39.957", "Ge 2.026 -0.023 41.322", "Ge 6.041 3.991 41.322", "Si 5.998 0.020 41.322", "Si 1.984 4.034 41.322", "Ge 2.027 2.028 42.687", "Ge 6.040 6.042 42.687", "Si 1.984 5.999 42.687", "Si 5.998 1.985 42.686", "Si 4.032 1.986 44.051", "Si 0.019 5.999 44.052", "Ge 3.990 6.041 44.051", "Ge -0.024 2.028 44.051", "Ge -0.023 -0.023 45.417", "Ge 3.990 3.991 45.417", "Si 4.032 0.020 45.415", "Si 0.018 4.034 45.415", "Ge 2.028 -0.022 46.781", "Ge 6.041 3.992 46.782", "Si 5.997 0.020 46.780", "Si 1.983 4.034 46.780", "Ge 2.026 2.029 48.146", "Ge 6.039 6.043 48.146", "Si 1.984 5.998 48.144", "Si 5.998 1.985 48.144", "Si 4.033 1.988 49.509", "Si 0.019 6.002 49.509", "Ge 3.988 6.038 49.511", "Ge -0.025 2.025 49.510", "Ge -0.021 -0.023 50.881", "Ge 3.993 3.990 50.882", "Si 4.030 0.021 50.868", "Si 0.016 4.034 50.868", "Ge 2.034 -0.018 52.246", "Ge 6.048 3.996 52.246", "Si 5.991 0.019 52.233", "Si 1.977 4.032 52.233", "Ge 2.022 2.038 53.612", "Ge 6.037 6.051 53.611", "Si 1.986 5.993 53.598", "Si 5.999 1.980 53.598", "Si 4.039 2.013 54.960", "Si 0.026 6.026 54.961", "Ge 3.981 6.011 54.974", "Ge -0.033 1.997 54.974"], "doped": ["Ge 0.045 -0.024 0.726", "Ge 4.058 3.990 0.726", "Ge 4.042 0.038 0.712", "Ge 0.028 4.052 0.712", "Ge 2.044 0.016 2.144", "Ge 6.057 4.030 2.144", "Ge 6.051 -0.001 2.129", "Ge 2.037 4.013 2.129", "Ge 2.023 2.018 3.559", "Ge 6.036 6.032 3.559", "Ge 2.041 6.025 3.543", "Ge 6.054 2.011 3.543", "Ge 4.039 2.016 4.959", "Ge 0.026 6.029 4.959", "Ge 4.032 6.026 4.975", "Ge 0.019 2.013 4.975", "Ge 0.016 0.004 6.384", "Ge 4.029 4.017 6.384", "Ge 4.026 0.011 6.381", "Ge 0.013 4.025 6.382", "Ge 2.019 0.009 7.800", "Ge 6.032 4.022 7.800", "Ge 6.031 0.006 7.797", "Ge 2.018 4.020 7.798", "Ge 2.009 2.015 9.216", "Ge 6.022 6.028 9.216", "Ge 2.011 6.027 9.214", "Ge 6.025 2.013 9.213", "Ge 4.015 2.014 10.630", "Ge 0.001 6.028 10.629", "Ge 4.014 6.028 10.632", "Ge 0.000 2.014 10.632", "Ge -0.008 0.007 12.047", "Ge 4.006 4.021 12.047", "Ge 4.006 0.008 12.048", "Ge -0.009 4.022 12.046", "Ge 1.996 0.008 13.464", "Ge 6.010 4.022 13.463", "Ge 6.010 0.008 13.464", "Ge 1.995 4.021 13.461", "Ge 1.987 2.016 14.878", "Ge 6.002 6.028 14.880", "Ge 1.987 6.027 14.878", "Ge 6.002 2.015 14.880", "Ge 3.990 2.016 16.294", "Ge -0.021 6.028 16.297", "Ge 3.991 6.028 16.294", "Ge -0.021 2.016 16.297", "Ge -0.030 0.009 17.711", "Ge 3.983 4.022 17.712", "Ge 3.980 0.008 17.707", "Ge -0.028 4.022 17.716", "Ge 1.974 0.008 19.128", "Ge 5.986 4.022 19.129", "Ge 5.983 0.010 19.120", "Ge 1.978 4.023 19.134", "Ge 1.969 2.013 20.547", "Ge 5.975 6.034 20.538", "Ge 1.968 6.032 20.549", "Ge 5.975 2.012 20.541", "Ge 3.972 2.010 21.968", "Ge -0.051 6.034 21.953", "Ge 3.975 6.035 21.965", "Ge -0.048 2.011 21.952", "Ge -0.049 0.010 23.375", "Ge 3.958 4.024 23.373", "Ge 3.975 0.007 23.398", "Ge -0.075 4.021 23.356", "Ge 1.951 0.005 24.795", "Ge 5.959 4.018 24.796", "Ge 5.988 0.011 24.817", "Ge 1.927 4.028 24.755", "Ge 1.928 2.038 26.175", "Ge 5.970 6.017 26.219", "Ge 1.924 6.009 26.194", "Ge 5.962 2.025 26.234", "Ge 3.913 2.022 27.603", "Ge -0.058 5.987 27.661", "Ge 3.936 6.019 27.592", "Ge -0.042 2.058 27.644", "Ge -0.107 0.018 29.019", "Ge 3.999 4.028 29.059", "Si 3.677 -0.001 28.879", "Si 0.045 4.014 29.067", "Ge 1.868 -0.030 30.393", "Ge 6.092 3.992 30.445", "Si 6.278 0.044 30.703", "Si 2.015 4.044 30.436", "Ge 2.122 2.019 31.776", "Ge 6.232 5.993 31.900", "Si 2.053 6.011 31.795", "Si 6.177 2.060 31.927", "Si 4.134 1.988 33.171", "Si 0.174 5.969 33.263", "Ge 4.095 6.064 33.147", "Ge 0.150 2.080 33.254", "Ge 0.089 -0.010 34.568", "Ge 4.078 4.008 34.527", "Si 4.130 0.027 34.541", "Si 0.173 4.042 34.642", "Ge 2.139 -0.014 35.928", "Ge 6.132 4.000 35.911", "Si 6.096 0.030 35.912", "Si 2.127 4.046 35.971", "Ge 2.145 2.029 37.303", "Ge 6.136 6.051 37.278", "Si 2.101 6.019 37.308", "Si 6.091 1.995 37.279", "Si 4.141 1.990 38.664", "Si 0.116 6.011 38.645", "Ge 4.101 6.059 38.664", "Ge 0.074 2.039 38.641", "Ge 0.067 -0.010 40.008", "Ge 4.087 4.002 40.016", "Si 4.135 0.031 40.028", "Si 0.111 4.044 40.006", "Ge 2.116 -0.012 41.373", "Ge 6.135 4.002 41.376", "Si 6.096 0.031 41.384", "Si 2.074 4.044 41.371", "Ge 2.110 2.039 42.734", "Ge 6.129 6.051 42.739", "Si 2.068 6.010 42.734", "Si 6.086 1.998 42.741", "Si 4.114 1.997 44.096", "Si 0.103 6.009 44.100", "Ge 4.072 6.052 44.096", "Ge 0.061 2.040 44.101", "Ge 0.053 -0.012 45.461", "Ge 4.065 4.002 45.459", "Si 4.107 0.031 45.457", "Si 0.096 4.045 45.461", "Ge 2.102 -0.011 46.822", "Ge 6.114 4.002 46.821", "Si 6.070 0.030 46.819", "Si 2.058 4.044 46.822", "Ge 2.093 2.039 48.183", "Ge 6.105 6.054 48.182", "Si 2.051 6.009 48.182", "Si 6.064 1.995 48.181", "Si 4.097 1.999 49.543", "Si 0.083 6.012 49.542", "Ge 4.053 6.049 49.545", "Ge 0.039 2.035 49.544", "Ge 0.036 -0.013 50.911", "Ge 4.050 4.000 50.912", "Si 4.087 0.031 50.899", "Si 0.073 4.045 50.898", "Ge 2.089 -0.008 52.273", "Ge 6.102 4.005 52.273", "Si 6.045 0.028 52.260", "Si 2.031 4.042 52.260", "Ge 2.069 2.047 53.635", "Ge 6.083 6.060 53.636", "Si 2.033 6.003 53.622", "Si 6.046 1.989 53.622", "Si 4.083 2.022 54.981", "Si 0.070 6.036 54.981", "Ge 4.025 6.019 54.995", "Ge 0.012 2.006 54.996", "O 4.793 0.031 30.054"]}, "run_times": ["r²SCAN relaxation in our DFT code, 31 runs (160 to 161 atoms): 175 to 966 s each on 16 vCPUs (AMD EPYC).", "search of the dopant's sites with the learned potential PET-MAD (160 atoms): 666 s on 16 vCPUs (AMD EPYC).", "r²SCAN single point in our DFT code, 9 runs (160 to 161 atoms): 228 to 591 s each on 32 vCPUs (AMD EPYC).", "HSE06 single point in our DFT code, 5 runs (160 to 161 atoms): 206 to 663 s each on 60 vCPUs (AMD EPYC, Intel Xeon).", "r²SCAN single point in our DFT code, 10 runs (160 to 161 atoms): 69 to 202 s each on 16 vCPUs (AMD EPYC).", "HSE06 single point in our DFT code, 5 runs (160 to 161 atoms): 131 to 153 s each on 32 vCPUs (AMD EPYC).", "r²SCAN relaxation in our DFT code, 4 runs (320 to 321 atoms): 155 to 754 s each on 32 vCPUs (AMD EPYC).", "r²SCAN single point in our DFT code, 4 runs (320 to 321 atoms): 485 to 1,170 s each on 60 vCPUs (AMD EPYC, Intel Xeon).", "r²SCAN band edges of a bulk crystal in our DFT code, 4 runs (2 to 8 atoms): 4 to 16 s each on 16 vCPUs (AMD EPYC).", "HSE06 band edges of a bulk crystal in our DFT code, 2 runs (2 to 8 atoms): 6 to 23 s each on 16 vCPUs (AMD EPYC)."]}